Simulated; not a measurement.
{"formula": "K2Li2TiSe4", "space_group": "I-42m", "property": "relaxed structure and formation energy", "method": {"name": "r²SCAN+rVV10", "program": "dft"}, "notes": ["A learned potential took the relaxation's first steps, and DFT finished it. No distortion of lower symmetry was looked for, except any that an order of spins or orbitals brings, so the crystal may be unstable against one.", "The hull is built from a list of measured and predicted phases of these elements, in the same method. Most of those were relaxed by a learned potential and then loosely by DFT, which in a few left the potential's cell as it was.", "In our tests the cohesive energies of 22 transition metals missed by 0.4 eV per atom on average, and a compound carries its elements' errors in proportion.", "The formation energy is relative to bcc K, bcc Li, ω-Ti (lower in r²SCAN+rVV10 than its usual form) and trigonal Se.", "The gap in r²SCAN+rVV10 is typically 20 to 30% too narrow, by our tests."], "caution": "Some of these results are doubtful; see the notes after them.", "structure": {"cell": {"a": 6.403, "c": 14.108}, "sites": [["K", "4e", 0, 0, 0.2786], ["Li", "4c", 0, 0.5, 0], ["Ti", "2a", 0, 0, 0], ["Se", "8i", 0.2181, 0.2181, 0.0934]], "relaxed_in": "r²SCAN+rVV10", "before_relaxation": {"source": "a calculated one, made by putting other elements into a structure from the Materials Project or the Crystallography Open Database and relaxing it with the learned potential PET-OMat", "space_group": "I-42m", "cell": {"a": 6.488, "c": 14.247}, "sites": [["K", "4e", 0, 0, 0.2783], ["Li", "4c", 0, 0.5, 0], ["Ti", "2a", 0, 0, 0], ["Se", "8i", 0.2173, 0.2173, 0.0927]]}}, "values": {"formation_energy_eV_per_atom": -1.387, "energy_above_hull_meV_per_atom": 70, "cohesive_energy_eV_per_atom": 3.7, "band_gap_eV": 2.52, "gap_is_direct": false, "least_direct_gap_eV": 2.69, "density_g_per_cm3": 2.62, "volume_Å3_per_atom": 32.13, "magnetic_order": "none", "dimensions_of_bonding": 3, "is_polar": false, "nearest_neighbours_Å": {"Ti–Se": 2.37, "Li–Se": 2.64, "K–Se": 3.13}, "neighbours": {"K": "4 Se (2 at 3.13 and 2 at 3.27 Å) [KSe₄, with angles of 74, 109 and 117°]", "Li": "4 Se at 2.64 Å [LiSe₄ tetrahedron, angles 94 to 120°]", "Ti": "4 Se at 2.37 Å [TiSe₄ tetrahedron]", "Se": "1 Ti at 2.37 Å, 2 Li at 2.64 Å and 2 K at 3.13 and 3.27 Å"}, "shortest_distances_of_other_pairs_Å": {"Li–Ti": 3.2, "K–Ti": 3.93}, "lowest_mixture_of_other_formulas": [{"formula": "K2TiSe3", "space_group": "C2/c", "share_of_atoms": 0.667, "formation_energy_eV_per_atom": -1.446, "structure_is_by_analogy": true}, {"formula": "Li2Se", "space_group": "Fm-3m", "share_of_atoms": 0.333, "formation_energy_eV_per_atom": -1.42, "structure_is_from": "the Materials Project"}], "energy_above_that_mixture_meV_per_atom": 51}, "notes_on_the_results": {"notes": ["In a separate calculation of its elastic constants at 0 K, a strain lowered the structure's energy, so it came out mechanically unstable. These values are for it undistorted.", "Through its 4 Se, Li shares edges with 2 Ti, and corners with 4 Li (Li–Se–Li 118°). Through its 4 Se, Ti shares edges with 4 Li. That count leaves out K.", "The crystal lies 70 meV per atom above another structure of this formula, one from our own calculations in space group P2/c. That structure has a formation energy of −1.457 eV per atom and 25.6 Å³ per atom, and is listed with 18 atoms in its primitive cell. On its own mesh of k-points, that structure's gap is 2.5 eV in r²SCAN+rVV10.", "No moments survive from a start with parallel spins.", "The band gap is indirect, from the zone-boundary point k = (0.5, 0, 0.5) to Γ. The least direct gap lies at a point near k = (0.53, 0, 0). Here k is in the reciprocal axes of the conventional cell."], "on_the_method": {"known_error": "On compounds with a large volume per atom in our tests, it missed measured formation enthalpies by 0.06 eV per atom and volumes by 1.7% on average. Its competing phases and elements may have used any of our builds. Put on one zero, their energies agreed within 0.13 meV per atom in nine of ten, but about one magnetic run in fifty ended in another state."}}, "run_times": {"relaxation_and_ground_state": ["r²SCAN+rVV10 single point, 2 runs (9 atoms): 12 s (32 k-points, spin-polarised) and 22 s (147 k-points) on 4 vCPUs.", "r²SCAN+rVV10 relaxation (9 atoms, 32 k-points, 4 steps): 27 s on 4 vCPUs (Intel Xeon).", "r²SCAN+rVV10 single point with band energies, 3 runs (9 atoms, 32 k-points): from 9 s (bands at 15 k-points) to 28 s (bands at 33 k-points) on 4 vCPUs, summing to 50 s.", "Together these used 7.4 vCPU-minutes."]}}